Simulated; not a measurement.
{"material": "amorphous Al₀.₉Ti₀.₁O₁.₅₅ on monolayer WS₂", "family": "amorphous insulators on monolayer channels", "design": {"channel": "WS2", "host": "Al", "guest": "Ti", "share": 0.1, "nitrogen": 0}, "what": "one cell of amorphous Al₀.₉Ti₀.₁O₁.₅₅", "formula": "Al44Ti5O76", "method": "Quenched from the melt with the learned potential PET-MAD, which also gave the vibrations, and relaxed with its cell in r²SCAN (our DFT code). The gap with vibrations is from one snapshot, so its difference from the gap at rest is noisy. A gap is at Γ. It passes over one filled level for every 20 anions, and up to as many empty ones that are spread over fewer than ten atoms. Our DFT code is version 0.2.0, and VASP is version 6.6.1, in our patched build r10. PET-MAD gives forces in two ways, as the gradient of its energy and by a quicker direct prediction, which needn't agree with it. This cell was quenched with the gradient, and the glasses in the method's own check against measurements with the direct forces. The optical permittivity is from r²SCAN in VASP.", "check_against_measurements": {"summary": "This method failed its check, against 20 barriers for holes by photoemission on MoS₂ and WS₂ of one or more layers. A change of insulator was 1.31 eV off (root mean square), where 0.5 was allowed and predicting no change gives 1.28. The values were 1.0 eV off, and the worst, one each of TiO₂ and ZnO, 2.5 eV. Three changes of channel on silica were 0.95 eV off, against 0.57. Six conduction edges by internal photoemission were from 0.4 eV too low to 1.4 eV too high. These figures are from before hydrogen was tethered to the anions in the melt. The channel's gap, which the barrier for electrons subtracts, is unchecked, as are the density, the permittivity and the bonds.", "properties": {}}, "caveats": ["By our own rule, a cell is partly crystallised if its cations' strongest Bragg peak is over half a perfect crystal's. Glassy ones have 0.15 to 0.4 of it, and some lie between.", "The hybrid's gaps of these glasses can miss those of real films by about 2 eV either way. Silica's is 9.9 eV against a measured 8.9 (Afanas'ev and Stesmans, 2000)."], "quench_ps": 14.1, "partly_crystallised": false, "density_g_cm3": 3.015, "optical_permittivity_zz": 2.856, "gap_ev": {"r2scan": 3.887, "hse06": 5.249, "dielectric_dependent_pbe0": 7.101, "dielectric_dependent_pbe0_with_vibrations": 6.746}, "cations": {"Al": {"anions_around": 4.477, "median_bond_angstrom": 1.808}, "Ti": {"anions_around": 5.2, "median_bond_angstrom": 1.931}}, "largest_force_left_ev_angstrom": 0.015, "structure_from_learned_potential": {"lattice_angstrom": [[11.35, 0.0, 0.0], [0.0, 11.35, 0.0], [0.0, 0.0, 11.35]], "sites_fractional": [["O", 0.6194, 0.7312, 0.4846], ["O", 0.0628, 0.1853, 0.7025], ["O", 0.8875, 0.8335, 0.9758], ["O", 0.487, 0.0921, 0.9884], ["O", 0.5033, 0.415, 0.2419], ["O", 0.6714, 0.0243, 0.1609], ["O", 0.0268, 0.858, 0.2876], ["Al", 0.078, 0.5348, 0.3401], ["O", 0.5215, 0.2806, 0.4498], ["O", 0.6883, 0.9244, 0.5931], ["O", 0.6845, 0.6116, 0.7068], ["O", 0.809, 0.8525, 0.3616], ["O", 0.324, 0.655, 0.61], ["O", 0.4999, 0.2603, 0.8118], ["Al", 0.8023, 0.8753, 0.6846], ["O", 0.1039, 0.228, 0.4242], ["Al", 0.977, 0.0597, 0.6116], ["Al", 0.7834, 0.3404, 0.9582], ["Ti", 0.9405, 0.2473, 0.4018], ["Al", 0.6362, 0.0706, 0.5764], ["O", 0.9046, 0.6033, 0.8038], ["Al", 0.3733, 0.5166, 0.6762], ["Al", 0.3943, 0.2033, 0.9237], ["Al", 0.623, 0.1291, 0.0555], ["Al", 0.5311, 0.3765, 0.092], ["Ti", 0.5081, 0.808, 0.1809], ["Al", 0.7971, 0.5054, 0.7424], ["O", 0.4296, 0.631, 0.3795], ["O", 0.4072, 0.3676, 0.6234], ["Al", 0.6236, 0.6597, 0.0433], ["Al", 0.1696, 0.8544, 0.6843], ["Al", 0.2939, 0.6645, 0.3037], ["O", 0.6485, 0.3832, 0.6371], ["O", 0.7677, 0.6245, 0.0022], ["Al", 0.6017, 0.73, 0.7746], ["Ti", 0.4605, 0.2571, 0.3096], ["Al", 0.5766, 0.0453, 0.2876], ["O", 0.2528, 0.809, 0.3428], ["O", 0.2934, 0.9476, 0.7016], ["O", 0.1408, 0.7947, 0.5437], ["Al", 0.8487, 0.5595, 0.1194], ["O", 0.5368, 0.5181, 0.0312], ["Al", 0.4052, 0.2135, 0.6793], ["O", 0.2944, 0.6439, 0.9674], ["Ti", 0.2445, 0.1663, 0.4194], ["O", 0.7355, 0.805, 0.808], ["Al", 0.7851, 0.1074, 0.8136], ["O", 0.8752, 0.3792, 0.6819], ["O", 0.4922, 0.0758, 0.6371], ["O", 0.2815, 0.1632, 0.578], ["Al", 0.8066, 0.4674, 0.3893], ["Al", 0.535, 0.4101, 0.5303], ["O", 0.2055, 0.5653, 0.422], ["Al", 0.2622, 0.2683, 0.1184], ["Al", 0.3643, 0.0082, 0.048], ["O", 0.0476, 0.3995, 0.8459], ["O", 0.9844, 0.6513, 0.4046], ["O", 0.7112, 0.4268, 0.852], ["O", 0.905, 0.1359, 0.3022], ["Al", 0.9129, 0.9791, 0.3186], ["O", 0.8639, 0.2344, 0.8688], ["O", 0.3028, 0.1731, 0.7982], ["Al", 0.9764, 0.2924, 0.7648], ["Al", 0.9136, 0.7493, 0.3104], ["O", 0.3801, 0.7115, 0.1724], ["O", 0.3942, 0.3216, 0.0369], ["O", 0.9713, 0.422, 0.3565], ["O", 0.5066, 0.5593, 0.5832], ["Al", 0.6713, 0.8732, 0.4376], ["Al", 0.1225, 0.8867, 0.4126], ["O", 0.8962, 0.1808, 0.5498], ["O", 0.4287, 0.0874, 0.3605], ["O", 0.461, 0.5007, 0.8062], ["O", 0.0898, 0.9823, 0.6855], ["O", 0.7283, 0.0538, 0.9492], ["Al", 0.76, 0.9325, 0.0608], ["O", 0.1698, 0.5892, 0.2178], ["O", 0.4031, 0.947, 0.186], ["Al", 0.9844, 0.8286, 0.101], ["O", 0.8169, 0.558, 0.5275], ["Al", 0.4338, 0.5835, 0.9331], ["O", 0.4992, 0.7944, 0.6825], ["O", 0.6349, 0.8233, 0.0673], ["Al", 0.359, 0.9355, 0.3535], ["O", 0.7097, 0.1656, 0.6799], ["O", 0.6572, 0.2881, 0.0347], ["O", 0.2753, 0.1351, 0.0421], ["Al", 0.2003, 0.0961, 0.7067], ["O", 0.3284, 0.9029, 0.9476], ["Al", 0.5476, 0.5563, 0.3041], ["O", 0.2965, 0.2632, 0.277], ["O", 0.6589, 0.048, 0.4226], ["Al", 0.043, 0.4162, 0.0], ["O", 0.783, 0.5214, 0.2488], ["O", 0.2325, 0.5107, 0.7567], ["Al", 0.6636, 0.5993, 0.5493], ["O", 0.8899, 0.4214, 0.0429], ["O", 0.0621, 0.5885, 0.6289], ["O", 0.137, 0.346, 0.0909], ["O", 0.8883, 0.9435, 0.1563], ["O", 0.9302, 0.6877, 0.1674], ["O", 0.869, 0.0088, 0.7277], ["O", 0.8932, 0.7819, 0.6138], ["O", 0.1293, 0.7874, 0.0507], ["Al", 0.9377, 0.6527, 0.5576], ["Al", 0.5739, 0.3912, 0.7803], ["O", 0.5521, 0.1891, 0.2015], ["Al", 0.1755, 0.6374, 0.0739], ["Al", 0.4568, 0.7126, 0.5256], ["O", 0.1543, 0.7498, 0.8002], ["Al", 0.7785, 0.2865, 0.5958], ["O", 0.0749, 0.5675, 0.9805], ["O", 0.2179, 0.0126, 0.3879], ["O", 0.4144, 0.8707, 0.4929], ["Al", 0.1859, 0.6456, 0.5489], ["O", 0.7887, 0.324, 0.4427], ["O", 0.538, 0.6967, 0.9107], ["Ti", 0.0969, 0.5657, 0.7978], ["Al", 0.2346, 0.7913, 0.9292], ["Al", 0.8376, 0.716, 0.8912], ["O", 0.6338, 0.4967, 0.4234], ["O", 0.9941, 0.9823, 0.4668], ["Al", 0.4301, 0.9286, 0.6376], ["O", 0.6, 0.6595, 0.2017], ["O", 0.5598, 0.8829, 0.3178]]}, "structure_after_r2scan": {"lattice_angstrom": [[11.392, 0.038, 0.29], [0.038, 11.275, -0.046], [0.29, -0.046, 11.337]], "sites_fractional": [["O", 0.6198, 0.7305, 0.4828], ["O", 0.0633, 0.1857, 0.7016], ["O", 0.8852, 0.8378, 0.9725], ["O", 0.4859, 0.0905, 0.9897], ["O", 0.5037, 0.4189, 0.2408], ["O", 0.6695, 0.0263, 0.1622], ["O", 0.0305, 0.8588, 0.2849], ["Al", 0.086, 0.5319, 0.3354], ["O", 0.5159, 0.2829, 0.446], ["O", 0.6894, 0.9231, 0.5926], ["O", 0.6826, 0.6128, 0.7046], ["O", 0.8124, 0.8521, 0.3622], ["O", 0.3217, 0.6533, 0.609], ["O", 0.4939, 0.2611, 0.8145], ["Al", 0.8028, 0.8754, 0.6796], ["O", 0.1088, 0.2259, 0.4357], ["Al", 0.9803, 0.0603, 0.6101], ["Al", 0.7786, 0.3425, 0.9553], ["Ti", 0.95, 0.2466, 0.4038], ["Al", 0.6361, 0.0702, 0.5804], ["O", 0.902, 0.6058, 0.8006], ["Al", 0.3727, 0.5182, 0.6805], ["Al", 0.3895, 0.1998, 0.9282], ["Al", 0.6189, 0.1277, 0.0558], ["Al", 0.5253, 0.3779, 0.0886], ["Ti", 0.516, 0.8102, 0.184], ["Al", 0.7944, 0.5093, 0.7436], ["O", 0.4335, 0.6341, 0.3781], ["O", 0.407, 0.3673, 0.629], ["Al", 0.623, 0.658, 0.0419], ["Al", 0.1673, 0.8519, 0.6823], ["Al", 0.3018, 0.6627, 0.2964], ["O", 0.6455, 0.3809, 0.6361], ["O", 0.7693, 0.6254, 0.0003], ["Al", 0.6006, 0.7343, 0.7748], ["Ti", 0.456, 0.2666, 0.3078], ["Al", 0.5756, 0.0499, 0.2942], ["O", 0.2572, 0.807, 0.3404], ["O", 0.2886, 0.9447, 0.7091], ["O", 0.1418, 0.7915, 0.5419], ["Al", 0.8496, 0.5626, 0.1154], ["O", 0.5344, 0.5194, 0.03], ["Al", 0.4019, 0.2141, 0.6852], ["O", 0.2912, 0.6468, 0.966], ["Ti", 0.2501, 0.1627, 0.4275], ["O", 0.7337, 0.8077, 0.8066], ["Al", 0.7826, 0.1078, 0.8117], ["O", 0.873, 0.3833, 0.6792], ["O", 0.4904, 0.0743, 0.6418], ["O", 0.2838, 0.1621, 0.5847], ["Al", 0.813, 0.4639, 0.387], ["Al", 0.5363, 0.4084, 0.5313], ["O", 0.2118, 0.5617, 0.4141], ["Al", 0.2559, 0.2685, 0.1249], ["Al", 0.3646, 0.0042, 0.0534], ["O", 0.0426, 0.3993, 0.8421], ["O", 0.9918, 0.6505, 0.4], ["O", 0.7053, 0.4282, 0.8513], ["O", 0.9196, 0.136, 0.3016], ["Al", 0.9177, 0.9791, 0.3184], ["O", 0.859, 0.2358, 0.863], ["O", 0.2975, 0.1711, 0.8056], ["Al", 0.9728, 0.2952, 0.7584], ["Al", 0.9192, 0.748, 0.3091], ["O", 0.3952, 0.7075, 0.1664], ["O", 0.3896, 0.3218, 0.0418], ["O", 0.9797, 0.4191, 0.3559], ["O", 0.5068, 0.5596, 0.5839], ["Al", 0.6718, 0.8737, 0.437], ["Al", 0.1218, 0.8832, 0.411], ["O", 0.9, 0.1832, 0.5535], ["O", 0.4251, 0.0883, 0.366], ["O", 0.4582, 0.5045, 0.8086], ["O", 0.089, 0.9815, 0.6824], ["O", 0.728, 0.0533, 0.9494], ["Al", 0.7632, 0.9357, 0.0613], ["O", 0.1759, 0.5905, 0.2114], ["O", 0.4058, 0.9454, 0.1899], ["Al", 0.9803, 0.8319, 0.0941], ["O", 0.8184, 0.5582, 0.5217], ["Al", 0.4332, 0.5887, 0.9377], ["O", 0.4962, 0.7941, 0.6867], ["O", 0.6391, 0.8241, 0.0666], ["Al", 0.3605, 0.9335, 0.3592], ["O", 0.7075, 0.1651, 0.682], ["O", 0.6513, 0.2877, 0.0322], ["O", 0.2741, 0.1322, 0.0514], ["Al", 0.1975, 0.0949, 0.7116], ["O", 0.3286, 0.9025, 0.9503], ["Al", 0.5554, 0.557, 0.3057], ["O", 0.293, 0.2652, 0.2804], ["O", 0.6582, 0.0504, 0.4251], ["Al", 0.0396, 0.4112, 0.9972], ["O", 0.7934, 0.5201, 0.2496], ["O", 0.2294, 0.5107, 0.7586], ["Al", 0.6645, 0.5989, 0.5477], ["O", 0.8842, 0.4197, 0.0381], ["O", 0.0635, 0.5835, 0.6243], ["O", 0.1326, 0.3457, 0.0896], ["O", 0.8883, 0.947, 0.1565], ["O", 0.9301, 0.6912, 0.1625], ["O", 0.8677, 0.0081, 0.7238], ["O", 0.8956, 0.7782, 0.6115], ["O", 0.1246, 0.7894, 0.0449], ["Al", 0.9409, 0.6477, 0.5541], ["Al", 0.5701, 0.3915, 0.7819], ["O", 0.5472, 0.1895, 0.2018], ["Al", 0.166, 0.6381, 0.0685], ["Al", 0.4567, 0.7112, 0.5251], ["O", 0.1508, 0.7489, 0.8002], ["Al", 0.7788, 0.2871, 0.5969], ["O", 0.0682, 0.5651, 0.98], ["O", 0.2185, 0.0094, 0.3977], ["O", 0.4113, 0.8689, 0.4983], ["Al", 0.1895, 0.6418, 0.5436], ["O", 0.7933, 0.3212, 0.4431], ["O", 0.5398, 0.6994, 0.9139], ["Ti", 0.0912, 0.5655, 0.7949], ["Al", 0.2345, 0.7937, 0.9238], ["Al", 0.8347, 0.7214, 0.8885], ["O", 0.6371, 0.4939, 0.4221], ["O", 0.9934, 0.9802, 0.467], ["Al", 0.427, 0.9274, 0.6427], ["O", 0.6102, 0.6579, 0.2012], ["O", 0.5604, 0.8858, 0.3222]]}, "run_times": ["r²SCAN and HSE06 on the channel in our DFT code, 2 runs (3 to 12 atoms): 22 to 28 s each on 16 vCPUs (AMD EPYC, Intel Xeon).", "melt and quench of the film with PET-MAD, 16 runs (142 atoms): 2,288 to 2,883 s each on 4 vCPUs (AMD EPYC).", "relaxation of the sheet on the film with PET-MAD and D3, 16 runs (178 atoms): 428 to 734 s each on 4 vCPUs (AMD EPYC).", "r²SCAN+rVV10 relaxation of the stack in our DFT code, 16 runs (178 atoms): 55 to 167 s each on 16 vCPUs (AMD EPYC, Intel Xeon).", "melt, quench and vibrations of the glass with PET-MAD, on its energy's gradient, 6 runs (125 atoms): 5,654 to 5,824 s each on 4 vCPUs (AMD EPYC).", "r²SCAN relaxation of the glass in our DFT code, 6 runs (125 atoms): 121 to 263 s each on 16 vCPUs (AMD EPYC, Intel Xeon).", "levels of the glass in our DFT code, once with HSE06 and twice with dielectric-dependent PBE0, 6 runs (125 atoms): 168 to 220 s each on 16 vCPUs (AMD EPYC)."]}